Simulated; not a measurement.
{"formula": "Cs3Y(PO4)2", "space_group": "P2_1", "property": "point defect", "of": {"defect": "interstitial H"}, "method": {"name": "r²SCAN supercell at one k-point, searched from several starting structures in PBEsol, corrected for its size, and set against HSE06's band edges", "program": "VASP 6.6.1, with our DFT code for the band edges and the permittivity, and pydefect 0.10.1 for the correction", "known_error": "Hydrogen's levels were 0.07 eV from measured ones on average in eight semiconductors, though in wide gaps it came out deep where a shallow state is also seen; formation energies were 0.5 eV off for Schottky and Frenkel pairs, nearly all in halides, and a like calculation of neutral oxygen vacancies was 0.8 eV off."}, "notes": ["Charges from +1 to −1 were calculated, in a supercell of 56 atoms whose images lie 10.3 Å apart. There, at one mean-value k-point, away from Γ, VASP relaxed eleven defect structures with PBEsol, and then, with r²SCAN, the best at each charge that the defect held. A relaxation stops, often at its first step in the second functional, once it is predicted to gain under 4 meV more in the first or 8 meV in the second, and that gain is counted. One that runs out of steps may have up to 50 meV left. The size correction (after Kumagai and Oba) uses a static permittivity of 7.4 to 8.8 by axis.", "Only its likeliest places were calculated, so a lower one may have been missed. Only the nearest neighbours are listed, so longer bonds may be left out. HSE06 often makes so wide a gap too narrow, by a few tenths of an eV or, in the widest, by over 2 eV, so levels may lie further from one edge or both than is given, and one just inside the true gap may be missed. The edges' error also passes into the formation energies of charged states, and of those with a shallow or localised carrier.", "The remaining notes are on the crystal's structure and ground state.", "The gap in r²SCAN is typically 20 to 30% too narrow, by our tests."], "values": {"host_band_gap_eV": 6.26, "stable_charges": [1, -1], "transition_levels": [{"charges": "+1/-1", "above_valence_band_eV": 4.22, "below_conduction_band_eV": 2.03}], "formation_energy_with_fermi_level_at_valence_band_top_eV": {"+1": -2.05, "0": 3.0, "-1": 6.4}, "formation_energy_with_fermi_level_in_mid_gap_eV": 1.08, "growth_for_these_energies": {"favours_the_defect": "most", "chemical_potentials_from_elements_at_0_K_eV": {"H": -0.71}, "in_equilibrium_with": ["H₂ gas at 1000 K and 1 bar"]}}, "structure": {"cell": {"a": 10.253, "b": 10.378, "c": 10.591, "beta": 107.64}, "sites": [["Cs", "2a", 0.0099, 0, 0.2952], ["Cs", "2a", 0.0315, 0.35, 0.1659], ["Cs", "2a", 0.2728, 0.0624, 0.0662], ["Cs", "2a", 0.2811, 0.4776, 0.5184], ["Cs", "2a", 0.332, 0.5965, 0.9572], ["Cs", "2a", 0.4768, 0.8974, 0.7207], ["Y", "2a", 0.1587, 0.1453, 0.6628], ["Y", "2a", 0.3428, 0.79, 0.3361], ["P", "2a", 0.0978, 0.6704, 0.1491], ["P", "2a", 0.1334, 0.7984, 0.5762], ["P", "2a", 0.3627, 0.1351, 0.4261], ["P", "2a", 0.3991, 0.2735, 0.8464], ["O", "2a", 0.0119, 0.2486, 0.4992], ["O", "2a", 0.0228, 0.1529, 0.7928], ["O", "2a", 0.0565, 0.616, 0.0089], ["O", "2a", 0.1149, 0.9369, 0.6248], ["O", "2a", 0.1422, 0.8146, 0.1547], ["O", "2a", 0.201, 0.7119, 0.6939], ["O", "2a", 0.2185, 0.8039, 0.4783], ["O", "2a", 0.2282, 0.6024, 0.2411], ["O", "2a", 0.2672, 0.3391, 0.7559], ["O", "2a", 0.2795, 0.1238, 0.5238], ["O", "2a", 0.2908, 0.2207, 0.3088], ["O", "2a", 0.3634, 0.1266, 0.8314], ["O", "2a", 0.3854, 0.9982, 0.3764], ["O", "2a", 0.434, 0.3152, 0.9904], ["O", "2a", 0.4785, 0.8002, 0.2072], ["O", "2a", 0.4942, 0.6908, 0.4988]], "relaxed_in": "r²SCAN", "starting_structure": "a measured one from the Crystallography Open Database"}, "ground_state": {"method": "r²SCAN", "program": "our DFT code", "energy_above_hull_meV_per_atom": 0, "magnetic_order": "none"}, "notes_on_the_results": {"notes": ["Aligned by the mean electrostatic potential, HSE06's valence-band top lies 0.81 eV below r²SCAN's, and its conduction-band bottom 0.16 eV above r²SCAN's, whose gap is 5.28 eV with the supercell's settings. Unless it is said below, a deep level stays put while those edges move, so its depth changes by that edge's shift.", "The level (+1/−1) takes more than one electron at once (negative U), and there the charge 0 lies 0.82 eV higher.", "At a charge of +1, it has 1 O at 1.09 Å. At a charge of −1, it has 4 Cs at 2.73 to 2.81 Å, 4 O at 2.94 to 3.19 Å and 1 P at 3.20 Å.", "H₂ is taken as no richer than at 1000 K and 1 bar, and all else is at 0 K. Steam and hydrogen's other gaseous compounds are counted only as solids at 0 K, so in a crystal that hydrogen reduces easily the true formation energy is higher. With the Fermi level less than 2.05 eV above the valence-band top its energy is below zero, so it would form until it had pushed the Fermi level back."]}, "run_times": {"this_property": ["Our DFT code, r²SCAN single point (56 atoms, 12 k-points): 16 s on 16 vCPUs (AMD EPYC).", "Our DFT code, HSE06 single point with band energies (56 atoms, 6 k-points, bands at 1 k-point): 6.7 min on 32 vCPUs (Intel Xeon).", "Our DFT code, r²SCAN single point with band energies (56 atoms, 3×3×3 k-mesh, bands at 4 k-points): 20 s on 16 vCPUs (AMD EPYC).", "Our DFT code, r²SCAN DFPT Γ-point phonons, permittivity and Born charges with their ground state (56 atoms, 12 k-points, further k-points of its own for the field's response): 5.5 min on 16 vCPUs (AMD EPYC).", "pydefect, finite-size charge corrections, 11 runs: 2 to 4 s each on 4 vCPUs (AMD EPYC), summing to 28 s.", "Its runs, timed or not, include those on the perfect crystal, and any on an element, but not those behind its hull of competing phases."]}}